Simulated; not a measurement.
{"formula": "Ba3Rh2RuO9", "space_group": "R3m", "property": "surface energy and work function", "of": {"face": "(0 1 -1 2)", "terminations": ["2 O, with BaO at 0.27 Å beneath it as cut", "BaO, with Rh at 0.91 Å beneath it as cut"]}, "method": {"name": "r²SCAN on a slab", "program": "dft", "known_error": "In our r²SCAN tests on four faces of Fe and Ni, work functions were 0.25 to 1.0 eV too low, and Fe's mean surface energy matched measurement; other magnets' are untested."}, "notes": ["The slab was started in the crystal's magnetic order, and no other was tried at the face.", "The surface stress is rough: in our test on one face of a metal, it went from 0.8 to 1.9 N/m with the mesh and the thickness.", "The moments are sizes, for each element's outermost atoms, however deep those lie. Each is within a sphere whose radius is about 0.4 of its atom's shortest bond, so a change in that bond at the face changes the value by that alone.", "The cut breaks 30.5 Ba–O (2.86 to 3.02 Å) and 4.4 Rh–O (2.03 Å) bonds per nm², for the two new faces together.", "The slab's two sides differ, so its energy and stress are their means, and any pair of numbers is in the order of the terminations.", "The slab is bare and stoichiometric. A learned potential (PET-OMat) chose its cut and starting positions, from which r²SCAN relaxed it, with its middle held. A reconstruction may have been missed, and no other thickness was tried.", "The remaining notes are on the crystal's structure and ground state.", "r²SCAN can choose the wrong magnetic order, or give one to a crystal that really has none."], "caution": "The crystal's structure or ground state is in some doubt; see the notes after the results.", "structure": {"cell": {"a": 5.762, "c": 21.682}, "sites": [["Ba", "3a", 0, 0, 0], ["Ba", "3a", 0, 0, 0.2146], ["Ba", "3a", 0, 0, 0.4362], ["Rh", "3a", 0, 0, 0.7189], ["Rh", "3a", 0, 0, 0.835], ["Ru", "3a", 0, 0, 0.6018], ["O", "9b", 0.1567, 0.8433, 0.7776], ["O", "9b", 0.1636, 0.8364, 0.5535], ["O", "9b", 0.1779, 0.8221, 0.3258]], "relaxed_in": "r²SCAN", "starting_structure": "a guess, made by putting other elements into another crystal's structure, and relaxing or resizing it with learned potentials", "slab": {"atoms": 45, "thickness_A": 13.6, "surface_cell": {"a": 5.76, "b": 7.96, "gamma": 90.0}}}, "values": {"mean_surface_energy_J_per_m2": 1.12, "work_function_eV": [4.28, 3.12], "mean_tensile_surface_stress_averaged_over_directions_N_per_m": 0.2, "outer_atoms_move_out_from_slab_middle_A": [{"O": -0.19}, {"O": 0.07, "Ba": -0.34}], "moment_within_spheres_of_topmost_atoms_μB": [{"Ru": 0.88}, {"Ru": 1.24}], "their_moment_within_spheres_in_the_crystal_μB": [{"Ru": 1.28}, {"Ru": 1.28}]}, "ground_state": {"method": "r²SCAN", "program": "dft", "energy_above_hull_meV_per_atom": 0, "magnetic_order": "ferromagnetic", "kind_of_order_is_decided_in_this_method": false}, "notes_on_the_results": {"notes": ["Another cut of this face gives 1.06 J/m², as the mean of its two sides.", "The remaining notes are on the crystal's structure and ground state.", "The magnetic order is undecided, since the lowest states are too close to rank with confidence.", "The Ru ions lie on a symmetry axis and, by a rough count from the net moment, may have their d level partly filled, and no run started from a Jahn–Teller distortion that alternates from ion to ion. So r²SCAN could have missed a gap that needs such a distortion, or an order of the orbitals or charges.", "Without a U, the gap in r²SCAN of a compound with moments on an open d shell can be several times too narrow.", "The ground state leaves out spin–orbit coupling, which is strong on Ru, and can change or remove the moments, and with them the order and any gap."]}, "run_times": {"this_property": ["The learned potential PET-OMat, first guess at the structure, which DFT may not use (15 atoms): 16 s on 4 vCPUs (Intel Xeon).", "The learned potential PET-OMat, screening and relaxations of candidate slabs, 4 runs: from 2.3 min (at most 96 atoms, 1 face) to 8.0 min (at most 96 atoms, 12 faces) on 16 vCPUs (AMD EPYC), summing to 16 min.", "r²SCAN relaxation in a fixed cell, 6 runs (spin-polarised, cell with vacuum): from 2.6 min (45 atoms, 49 k-points, 6 steps) to 14 min (60 atoms, 28 k-points, 13 steps) on 16 vCPUs (AMD EPYC), summing to 32 min.", "r²SCAN single point, 9 runs (spin-polarised): from 3.0 min (45 atoms, 70 k-points, cell with vacuum) to 15 min (60 atoms, 60 k-points, cell with vacuum) on 16 vCPUs (AMD EPYC), summing to 50 min.", "Together these used 26 vCPU-hours.", "These runs were for 6 cuts of its faces together."]}}